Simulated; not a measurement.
{"formula": "Co3Pt5", "space_group": "P4/mmm", "property": "electric field gradients and quadrupole couplings", "method": {"name": "r²SCAN", "program": "dft", "known_error": "These runs use the DFT code's usual PAW data, as the ground state did."}, "notes": ["The gradients are for atoms at rest. Vzz is the tensor's principal value of largest size. A coupling is the size of eQVzz/h, for the isotope's tabulated quadrupole moment Q (Stone, IAEA, INDC(NDS)-0833, 2021). A site's number counts its element's sites in the structure's order.", "Spin–orbit coupling is left out, which can move the gradients at and beside Pt. In our tests it moved some heavy elements' by next to nothing, and Bi's in Bi₂Se₃ by over half.", "The gradients are those of the magnetic state, whose order, uneven filling of the orbitals or slight distortion can give a site a gradient or an asymmetry that the structure's symmetry forbids. Where it makes a site's atoms differ, the largest is given. An NQR line leaves out the hyperfine field of that order, which would split it.", "The remaining notes are on the crystal's structure and ground state.", "r²SCAN puts the magnetic metals Cr, Fe and Co too low in energy beside many of their compounds, so one that has been made can seem unstable, most of all where that element is among its competing phases.", "r²SCAN can give a metal moments that are too large, or that the real one lacks, and can choose the wrong order."], "caution": "Some of these results are doubtful; see the notes after them.", "values": {"sites": {"Co1": {"Vzz_1e21_V_per_m2": -6.25, "asymmetry": 0.0, "isotope": "59Co", "quadrupole_coupling_size_MHz": 63.4, "highest_NQR_line_MHz": 13.6}, "Co2": {"Vzz_1e21_V_per_m2": -6.14, "asymmetry": 0.0, "isotope": "59Co", "quadrupole_coupling_size_MHz": 62.4, "highest_NQR_line_MHz": 13.4}, "Pt1": {"Vzz_1e21_V_per_m2": 6.85, "asymmetry": 0.0, "Vzz_axis": "along c"}, "Pt2": {"Vzz_1e21_V_per_m2": 7.12, "asymmetry": 0.0, "Vzz_axis": "along c"}, "Pt3": {"Vzz_1e21_V_per_m2": 7.59, "asymmetry": 0.0, "Vzz_axis": "along c"}}}, "structure": {"cell": {"a": 2.704, "c": 15.155}, "sites": [["Co", "1a", 0, 0, 0], ["Co", "2h", 0.5, 0.5, 0.3775], ["Pt", "1b", 0, 0, 0.5], ["Pt", "2g", 0, 0, 0.2593], ["Pt", "2h", 0.5, 0.5, 0.1191]], "relaxed_in": "r²SCAN", "starting_structure": "a calculated one from the Alexandria database"}, "ground_state": {"method": "r²SCAN", "program": "dft", "energy_above_hull_meV_per_atom": 1, "magnetic_order": "ferromagnetic"}, "notes_on_the_results": {"notes": ["By Löwdin's projections in the DFT code, Pt1's d orbitals hold 9.03 electrons, and dxy + dx²−y² − (dxz + dyz)/2 − dz² is −0.07, with z along the axis of Vzz; Pt2's d orbitals hold 9.02 electrons, and dxy + dx²−y² − (dxz + dyz)/2 − dz² is −0.05, with z along the axis of Vzz; Pt3's d orbitals hold 9.02 electrons, and dxy + dx²−y² − (dxz + dyz)/2 − dz² is −0.05, with z along the axis of Vzz. These counts move charge from anions to cations, so they compare only between sites with like neighbours, and to about 0.03 electron. A positive imbalance makes Vzz more positive, but uneven p orbitals, which aren't counted, often outweigh it.", "The gradient at Pt1, Pt2 and Pt3 is what is left of large parts that cancel.", "At Co1 and Co2, a coarser mesh of k-points may change the gradient by up to a quarter, or by 0.04 × 10²¹ V/m² where it is small.", "We haven't compared a gradient at Pt1, Pt2 and Pt3 with measurement, so the known error doesn't cover it."]}, "run_times": {"this_property": ["r²SCAN single point with electric field gradients (8 atoms, 3,528 k-points, spin-polarised): 49 s on 16 vCPUs (Intel Xeon).", "r²SCAN single point with electric field gradients on a coarser k-mesh as a check (8 atoms, 1,734 k-points, spin-polarised): 2.0 min on 4 vCPUs (Intel Xeon).", "r²SCAN single point (8 atoms, 784 k-points, spin-polarised): 1.9 min on 4 vCPUs (AMD EPYC).", "Together these used 29 vCPU-minutes."]}}